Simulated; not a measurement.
{"formula": "Mg3CdTe4", "space_group": "P-4m2", "property": "band gap under pressure", "method": {"name": "r²SCAN+rVV10, from cells of slightly less and more volume with the shape and atoms relaxed, at 0 K", "program": "dft", "known_error": "In our tests of r²SCAN on nine mostly stiff crystals without moments, the gap's dE/d ln V was on average 1.0 eV from the measured one and its dE/dP 7 meV per GPa, though a soft crystal's error per GPa can be many times that."}, "notes": ["The slopes leave out spin–orbit coupling, which can change them.", "The remaining notes are on the crystal's structure and ground state.", "The gap in r²SCAN+rVV10 is typically 20 to 30% too narrow, by our tests.", "With spin–orbit coupling a gap in r²SCAN+rVV10 is usually too narrow, so it needn't be nearer the real one than the gap without."], "values": {"gap_slope_with_pressure_meV_per_GPa": 101, "gap_slope_with_log_volume_eV": -4.01, "least_direct_gap_slope_with_log_volume_eV": -4.01, "hydrostatic_bulk_modulus_GPa": 39.6}, "structure": {"cell": {"a": 4.57, "c": 12.902}, "sites": [["Mg", "1a", 0, 0, 0], ["Mg", "2f", 0.5, 0.5, 0.2482], ["Cd", "1d", 0, 0, 0.5], ["Te", "2g", 0, 0.5, 0.1242], ["Te", "2g", 0, 0.5, 0.6286]], "relaxed_in": "r²SCAN+rVV10", "starting_structure": "a calculated one, made by putting other elements into a structure from the Materials Project or the Crystallography Open Database and relaxing it with the learned potential PET-OMat"}, "ground_state": {"method": "r²SCAN+rVV10", "program": "dft", "energy_above_hull_meV_per_atom": 2, "band_gap_eV": 2.45, "band_gap_with_spin_orbit_eV": 2.21, "magnetic_order": "none"}, "notes_on_the_results": {"notes": ["With 2% less and more volume (steps of 0.02 in ln V), and the shape and atoms relaxed, the pressure changes by +0.82 and −0.76 GPa, which is a bulk modulus of 39.6 GPa. Each 1% of volume changes a by 0.33% and c by 0.34%.", "The r²SCAN+rVV10 gap changes by +80 meV when squeezed and by −80 meV when stretched, so dE/d ln V is −4.01 eV and dE/dP is 101.2 meV per GPa.", "The gap stays direct, so the least direct gap has nearly the same slope."]}, "run_times": {"this_property": ["r²SCAN+rVV10 relaxation in a fixed cell, 5 runs (8 atoms, 128 k-points): from 7 s (1 step) to 29 s (3 steps) on 16 vCPUs (AMD EPYC), summing to 86 s.", "r²SCAN+rVV10 single point with band energies, 3 runs (8 atoms, 32 k-points, bands at 30 k-points): 12 s each on 4 vCPUs (AMD EPYC), summing to 36 s.", "Together these used 25 vCPU-minutes."]}}